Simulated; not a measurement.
{"material": "amorphous Ga₀.₇Ba₀.₃O₁.₃₅ on Si", "family": "amorphous insulators on silicon, germanium and other cubic channels", "design": {"channel": "Si", "host": "Ga", "guest": "Ba", "share": 0.3, "nitrogen": 0}, "what": "one cell of amorphous Ga₀.₇Ba₀.₃O₁.₃₅", "formula": "Ba14Ga34O65", "method": "Quenched from the melt with the learned potential PET-MAD, which also gave the vibrations, and relaxed with its cell in r²SCAN (our DFT code). The gap with vibrations is from one snapshot, so its difference from the gap at rest is noisy. A gap is at Γ. It passes over one filled level for every 20 anions, and up to as many empty ones that are spread over fewer than ten atoms. The optical permittivity is from r²SCAN in VASP.", "check_against_measurements": {"summary": "This method failed its check, against internal photoemission from one group on 12 channels and photoemission from seven groups on silicon. Between channels, a change in the insulator's conduction edge over the channel's valence edge was 0.68 eV off (root mean square), where 0.5 was allowed and predicting no change gives 0.70. A change of insulator was 0.69 eV off for electrons, against 0.64, and 0.87 for holes, against 0.92. Without silica, both were about twice as far off as predicting no change. Against internal photoemission, the conduction edges of insulators other than silica lay 0.5 eV too low on silicon, on average, and 0.5 eV too high on germanium. Barriers for holes were 0.7 eV too high on average, and Al₂O₃'s and HfO₂'s on silicon 0.9 to 2.3 eV too high. Nine of the alloy channels weren't compared, SiGe among them. The channel's gap, which the barrier for electrons subtracts, is unchecked, as are the density, the permittivity and the bonds.", "properties": {}}, "caveats": ["By our own rule, a cell is partly crystallised if its cations' strongest Bragg peak is over half a perfect crystal's. Glassy ones have 0.15 to 0.4 of it, and some lie between.", "The hybrid's gaps of these glasses can miss those of real films by about 2 eV either way. Silica's is 9.9 eV against a measured 8.9 (Afanas'ev and Stesmans, 2000)."], "quench_ps": 14.4, "partly_crystallised": false, "density_g_cm3": 5.105, "optical_permittivity_zz": 3.317, "gap_ev": {"r2scan": 3.051, "hse06": 4.142, "dielectric_dependent_pbe0": 5.377, "dielectric_dependent_pbe0_with_vibrations": 5.163}, "cations": {"Ba": {"anions_around": 6.786, "median_bond_angstrom": 2.821}, "Ga": {"anions_around": 4.206, "median_bond_angstrom": 1.861}}, "largest_force_left_ev_angstrom": 0.053, "structure_from_learned_potential": {"lattice_angstrom": [[12.032, 0.0, 0.0], [0.0, 12.032, 0.0], [0.0, 0.0, 12.032]], "sites_fractional": [["O", 0.1733, 0.8753, 0.3365], ["O", 0.313, 0.4705, 0.2858], ["Ga", 0.4634, 0.7953, 0.5664], ["Ga", 0.5257, 0.5186, 0.0246], ["Ba", 0.1637, 0.7176, 0.5389], ["O", 0.1902, 0.4785, 0.5071], ["O", 0.2884, 0.2833, 0.6943], ["Ga", 0.2307, 0.8828, 0.0038], ["Ga", 0.3818, 0.311, 0.0505], ["O", 0.3191, 0.9784, 0.079], ["Ba", 0.9948, 0.0628, 0.4691], ["O", 0.3657, 0.7123, 0.6644], ["O", 0.2829, 0.2821, 0.9282], ["Ba", 0.3004, 0.2621, 0.3498], ["Ga", 0.5748, 0.2166, 0.9012], ["Ba", 0.4667, 0.1588, 0.6486], ["Ga", 0.5407, 0.4344, 0.504], ["O", 0.6528, 0.345, 0.5535], ["Ga", 0.4545, 0.4992, 0.2432], ["O", 0.4997, 0.3876, 0.1392], ["O", 0.5122, 0.7385, 0.4348], ["O", 0.1283, 0.4307, 0.0843], ["Ga", 0.1826, 0.5116, 0.3479], ["Ga", 0.2552, 0.9647, 0.5952], ["O", 0.2056, 0.7656, 0.1043], ["O", 0.3858, 0.0308, 0.3034], ["O", 0.744, 0.5843, 0.4751], ["Ba", 0.8987, 0.6191, 0.3134], ["O", 0.7276, 0.3534, 0.1977], ["O", 0.9756, 0.7766, 0.1882], ["O", 0.5828, 0.13, 0.4762], ["O", 0.7556, 0.6655, 0.7195], ["Ga", 0.7368, 0.8624, 0.3808], ["O", 0.7875, 0.1436, 0.6086], ["O", 0.6101, 0.0982, 0.8173], ["Ga", 0.1237, 0.7751, 0.2314], ["Ga", 0.7932, 0.6904, 0.5693], ["O", 0.8811, 0.3564, 0.969], ["O", 0.7289, 0.1374, 0.1778], ["O", 0.516, 0.186, 0.2434], ["O", 0.7639, 0.8328, 0.5282], ["O", 0.6765, 0.524, 0.0011], ["Ba", 0.9657, 0.4039, 0.5245], ["Ga", 0.1409, 0.3204, 0.9813], ["O", 0.6714, 0.2843, 0.9983], ["O", 0.8655, 0.9347, 0.3429], ["O", 0.4781, 0.1866, 0.0192], ["Ga", 0.776, 0.4194, 0.0613], ["Ga", 0.2398, 0.0087, 0.3521], ["Ga", 0.7108, 0.2152, 0.4995], ["Ga", 0.0058, 0.4076, 0.1714], ["O", 0.1075, 0.9322, 0.64], ["Ga", 0.6237, 0.6426, 0.3979], ["O", 0.1336, 0.9394, 0.9002], ["O", 0.1612, 0.7396, 0.7645], ["O", 0.0533, 0.4344, 0.3177], ["O", 0.2389, 0.0765, 0.4937], ["Ba", 0.2053, 0.5964, 0.9492], ["Ba", 0.8659, 0.1354, 0.9895], ["O", 0.3237, 0.4909, 0.7327], ["Ba", 0.1439, 0.1407, 0.7895], ["O", 0.707, 0.7317, 0.3014], ["O", 0.9896, 0.0209, 0.1337], ["Ga", 0.8186, 0.2411, 0.2536], ["O", 0.829, 0.2352, 0.4023], ["O", 0.8752, 0.3624, 0.7264], ["O", 0.626, 0.9547, 0.3194], ["O", 0.3081, 0.2201, 0.1493], ["O", 0.6736, 0.8207, 0.8906], ["Ga", 0.5323, 0.0751, 0.3474], ["O", 0.9259, 0.1037, 0.7943], ["Ga", 0.4406, 0.5873, 0.7134], ["Ga", 0.624, 0.7317, 0.7815], ["Ga", 0.2893, 0.4044, 0.5997], ["Ga", 0.0728, 0.8668, 0.7813], ["O", 0.3412, 0.8704, 0.5107], ["O", 0.9427, 0.5747, 0.8604], ["Ba", 0.7608, 0.9597, 0.7216], ["Ga", 0.3012, 0.8078, 0.7722], ["O", 0.5397, 0.5465, 0.6076], ["Ba", 0.8097, 0.7163, 0.013], ["O", 0.5051, 0.3136, 0.8013], ["Ba", 0.4268, 0.8138, 0.2306], ["O", 0.3325, 0.7924, 0.9184], ["O", 0.944, 0.6517, 0.5987], ["O", 0.3998, 0.4523, 0.9613], ["Ba", 0.4972, 0.9419, 0.9142], ["Ga", 0.6092, 0.2605, 0.1435], ["O", 0.0953, 0.3785, 0.8477], ["Ga", 0.8993, 0.2101, 0.6915], ["O", 0.561, 0.83, 0.679], ["O", 0.3282, 0.9582, 0.7314], ["Ga", 0.3579, 0.3612, 0.8186], ["O", 0.143, 0.1187, 0.2955], ["O", 0.0878, 0.1844, 0.016], ["Ga", 0.9177, 0.6724, 0.7503], ["O", 0.1315, 0.654, 0.3307], ["Ga", 0.673, 0.9932, 0.1721], ["O", 0.5508, 0.5076, 0.3638], ["O", 0.0228, 0.2238, 0.6019], ["O", 0.4775, 0.6112, 0.1405], ["Ga", 0.076, 0.1405, 0.1614], ["Ga", 0.4063, 0.0926, 0.1386], ["Ba", 0.679, 0.4462, 0.7573], ["O", 0.96, 0.257, 0.1919], ["O", 0.5324, 0.6171, 0.8312], ["O", 0.7814, 0.9085, 0.1117], ["Ga", 0.9503, 0.42, 0.8506], ["O", 0.8885, 0.5038, 0.1411], ["O", 0.4092, 0.3583, 0.5141], ["O", 0.5326, 0.9833, 0.1195], ["O", 0.9299, 0.8169, 0.7969], ["Ga", 0.9098, 0.9149, 0.1992]]}, "structure_after_r2scan": {"lattice_angstrom": [[11.903, 0.075, -0.143], [0.075, 12.052, 0.139], [-0.143, 0.139, 12.096]], "sites_fractional": [["O", 0.1716, 0.8748, 0.3377], ["O", 0.3125, 0.4727, 0.284], ["Ga", 0.4611, 0.7957, 0.5652], ["Ga", 0.5227, 0.5256, 0.0171], ["Ba", 0.1601, 0.7183, 0.5389], ["O", 0.1882, 0.4811, 0.5061], ["O", 0.2873, 0.2823, 0.6943], ["Ga", 0.2319, 0.8819, 0.0044], ["Ga", 0.382, 0.314, 0.0509], ["O", 0.3188, 0.9806, 0.0755], ["Ba", 0.9943, 0.0688, 0.4662], ["O", 0.3647, 0.715, 0.6658], ["O", 0.2847, 0.2803, 0.9285], ["Ba", 0.3029, 0.261, 0.3459], ["Ga", 0.5747, 0.2183, 0.9034], ["Ba", 0.4672, 0.1621, 0.6491], ["Ga", 0.5378, 0.436, 0.5035], ["O", 0.6524, 0.3449, 0.5534], ["Ga", 0.4539, 0.5008, 0.2382], ["O", 0.498, 0.3895, 0.1385], ["O", 0.5078, 0.7384, 0.4357], ["O", 0.1299, 0.4257, 0.084], ["Ga", 0.1827, 0.512, 0.3489], ["Ga", 0.2534, 0.9672, 0.5979], ["O", 0.2089, 0.7667, 0.1084], ["O", 0.3871, 0.0281, 0.3039], ["O", 0.7451, 0.5821, 0.4773], ["Ba", 0.8959, 0.6169, 0.3088], ["O", 0.7274, 0.3542, 0.1957], ["O", 0.9756, 0.7743, 0.1849], ["O", 0.5803, 0.1307, 0.4777], ["O", 0.7565, 0.6613, 0.7215], ["Ga", 0.7409, 0.86, 0.3825], ["O", 0.787, 0.1436, 0.6091], ["O", 0.6134, 0.0997, 0.8242], ["Ga", 0.125, 0.7759, 0.2327], ["Ga", 0.7936, 0.6861, 0.5718], ["O", 0.8796, 0.3591, 0.9666], ["O", 0.7308, 0.1379, 0.1762], ["O", 0.5178, 0.1858, 0.2447], ["O", 0.7663, 0.8297, 0.53], ["O", 0.6753, 0.5283, 0.9995], ["Ba", 0.9651, 0.407, 0.5261], ["Ga", 0.1423, 0.3167, 0.9827], ["O", 0.6718, 0.2891, 0.9975], ["O", 0.872, 0.9271, 0.3435], ["O", 0.4827, 0.1908, 0.0241], ["Ga", 0.7748, 0.42, 0.059], ["Ga", 0.2431, 0.0048, 0.3573], ["Ga", 0.7088, 0.2164, 0.4977], ["Ga", 0.0076, 0.4056, 0.1712], ["O", 0.1048, 0.9354, 0.6392], ["Ga", 0.6214, 0.6434, 0.4], ["O", 0.1298, 0.9365, 0.9008], ["O", 0.1617, 0.7409, 0.7652], ["O", 0.0539, 0.4332, 0.317], ["O", 0.2403, 0.0793, 0.4941], ["Ba", 0.2011, 0.5972, 0.9532], ["Ba", 0.8632, 0.1373, 0.9859], ["O", 0.3205, 0.4907, 0.7279], ["Ba", 0.146, 0.1397, 0.7933], ["O", 0.7028, 0.733, 0.3036], ["O", 0.988, 0.0202, 0.1343], ["Ga", 0.8199, 0.2406, 0.2522], ["O", 0.8267, 0.2335, 0.4011], ["O", 0.8763, 0.3626, 0.7258], ["O", 0.6312, 0.9577, 0.3224], ["O", 0.307, 0.2202, 0.1464], ["O", 0.6741, 0.8176, 0.8882], ["Ga", 0.533, 0.074, 0.3493], ["O", 0.9283, 0.103, 0.7957], ["Ga", 0.438, 0.5859, 0.7123], ["Ga", 0.6243, 0.7291, 0.7807], ["Ga", 0.2883, 0.4034, 0.5984], ["Ga", 0.0717, 0.8683, 0.7791], ["O", 0.3364, 0.8741, 0.5118], ["O", 0.9521, 0.5745, 0.8637], ["Ba", 0.7604, 0.9588, 0.7199], ["Ga", 0.3026, 0.8071, 0.7749], ["O", 0.5362, 0.5447, 0.6079], ["Ba", 0.8156, 0.7153, 0.0115], ["O", 0.5027, 0.3149, 0.8015], ["Ba", 0.4312, 0.8133, 0.2255], ["O", 0.3352, 0.7926, 0.9217], ["O", 0.9468, 0.6476, 0.6032], ["O", 0.3956, 0.4558, 0.9574], ["Ba", 0.5008, 0.9416, 0.9173], ["Ga", 0.608, 0.2608, 0.142], ["O", 0.0971, 0.3753, 0.8473], ["Ga", 0.8999, 0.21, 0.6915], ["O", 0.5631, 0.8292, 0.6755], ["O", 0.3278, 0.9585, 0.7344], ["Ga", 0.3537, 0.3621, 0.8182], ["O", 0.146, 0.1164, 0.2953], ["O", 0.0869, 0.1819, 0.0161], ["Ga", 0.9215, 0.6717, 0.7521], ["O", 0.129, 0.654, 0.3322], ["Ga", 0.6742, 0.9953, 0.1753], ["O", 0.5483, 0.5103, 0.3632], ["O", 0.0223, 0.2245, 0.6022], ["O", 0.4751, 0.6131, 0.1343], ["Ga", 0.077, 0.1372, 0.1612], ["Ga", 0.4056, 0.0926, 0.1386], ["Ba", 0.679, 0.4431, 0.7598], ["O", 0.9618, 0.2555, 0.1922], ["O", 0.5312, 0.6155, 0.8308], ["O", 0.7777, 0.9072, 0.1128], ["Ga", 0.952, 0.4202, 0.8501], ["O", 0.8892, 0.5039, 0.1379], ["O", 0.4075, 0.3574, 0.514], ["O", 0.5322, 0.9849, 0.1207], ["O", 0.9292, 0.8163, 0.794], ["Ga", 0.9099, 0.9128, 0.1987]]}, "run_times": ["r²SCAN and HSE06 on the channel's crystal in our DFT code (8 atoms): 26 s on 16 vCPUs (Intel Xeon).", "melt, quench and vibrations of the glass with PET-MAD, 6 runs (113 atoms): 2,467 to 2,678 s each on 4 vCPUs (AMD EPYC).", "r²SCAN relaxation of the glass in our DFT code, 6 runs (113 atoms): 236 to 598 s each on 16 vCPUs (AMD EPYC, Intel Xeon).", "levels of the glass in our DFT code, once with HSE06 and twice with dielectric-dependent PBE0, 6 runs (113 atoms): 511 to 1,018 s each on 16 vCPUs (AMD EPYC, Intel Xeon).", "melt and quench of the insulator on the channel with PET-MAD, 10 runs (231 atoms): 974 to 4,898 s each on 16 vCPUs (AMD EPYC, Intel Xeon).", "r²SCAN relaxation of the stack in our DFT code, 10 runs (231 atoms): 194 to 571 s each on 16 vCPUs (AMD EPYC, Intel Xeon)."]}